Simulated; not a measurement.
{"formula": "Mn2I3Br3", "space_group": "Pm", "property": "magnetic ordering temperature, exchange couplings and magnons", "method": {"name": "r²SCAN linear response, with a classical Monte Carlo", "program": "The DFT code and UppASD 6.0.2"}, "notes": ["These values belong to the calculated collinear order, which may well not be the real one, and another order would have others.", "The spins are turned slightly, with all the electrons free to relax, and the energy is mapped on E = −Σ J e·e over pairs of unit vectors, so a positive J favours parallel spins.", "The response leaves out the U with which the crystal was relaxed.", "The Curie–Weiss temperature is much rougher than an ordering temperature, and can have the wrong sign where couplings compete.", "A coupling's neighbours are the number of such pairs that an atom of its first site has, on average.", "An element's sites are numbered as they come in the structure.", "The values leave out spin–orbit coupling.", "The remaining notes are on the crystal's structure and ground state.", "r²SCAN+U+rVV10 can choose the wrong magnetic order, or give one to a crystal that really has none."], "caution": "Some of these results are doubtful; see the notes after them.", "structure": {"cell": {"a": 6.215, "b": 6.85, "c": 6.329, "beta": 109.36}, "sites": [["Mn", "2c", 0, 0.2608, 0], ["I", "1a", 0.0422, 0, 0.6502], ["I", "1a", 0.3328, 0, 0.3222], ["I", "1b", 0.6673, 0.5, 0.6676], ["Br", "1a", 0.6926, 0, -0.0026], ["Br", "1b", 0.3153, 0.5, 0.971], ["Br", "1b", 0.963, 0.5, 0.3059]], "relaxed_in": "r²SCAN+U+rVV10 (U = 1.7 eV on Mn)", "starting_structure": "a calculated one from the Open Quantum Materials Database"}, "values": {"curie_temperature_K": 86, "mean_field_temperature_K": 118, "curie_weiss_temperature_K": 118, "model_keeps_the_order": true, "magnon_bandwidth_meV": 27, "spin_wave_stiffness_meV_Å2": 82, "exchange_stiffness_pJ_per_m": 1.1, "mean_spins_with_what_they_induce_μB": {"Mn": 4.21}, "chief_couplings": [{"pair": "Mn–Mn", "distance_Å": 3.28, "neighbours": 1, "J_meV": 4.5}, {"pair": "Mn–Mn", "distance_Å": 3.57, "neighbours": 1, "J_meV": 10.3}, {"pair": "Mn–Mn", "distance_Å": 6.33, "neighbours": 2, "J_meV": 2.0}, {"pair": "Mn–Mn", "distance_Å": 6.85, "neighbours": 2, "J_meV": -1.1}, {"pair": "Mn–Mn", "distance_Å": 7.27, "neighbours": 2, "J_meV": 1.5}, {"pair": "Mn–Mn", "distance_Å": 10.75, "neighbours": 2, "J_meV": 3.8}]}, "ground_state": {"method": "r²SCAN+U+rVV10", "program": "dft", "energy_above_hull_meV_per_atom": 189, "magnetic_order": "ferromagnetic", "kind_of_order_is_decided_in_this_method": false}, "notes_on_the_results": {"notes": ["An oxide or a halide without a gap is often a false metal, whose couplings can be far from the real crystal's.", "In this calculation it is a metal. The moments on I1 (0.15 μB), I2 (0.17 μB) and I3 (0.17 μB) count as induced, and not as spins. Induced moments are by Hirshfeld's partitioning.", "All of one atom's couplings add up to: Mn +30.5 meV. The model fades them out between 12 and 24 Å, and each sum is of the faded ones, though the chief couplings are given whole.", "In the model this order is stable against every small turn, so no spiral, canting or other order lies lower.", "The magnons are from linear spin-wave theory without anisotropy. Their stiffness is the geometric mean of three principal values that run from 51 to 190 meV Å². The higher magnons would be broadened by the electrons' spin flips.", "The response is on a k-mesh of 384 points, with a smearing of 0.1 eV.", "A metal's distant couplings converge slowly. In our test on 142 metals of up to 16 atoms, by the force theorem, a k-mesh 1.5 times as fine, with the couplings faded out by 36 Å, changed the mean-field temperature by a median 1%. It changed those stiffnesses and magnon speeds that we would give as values by a median 3%, and one in ten by over 14%, and it reversed the order's stability against small turns in 9 of the metals.", "The remaining notes are on the crystal's structure and ground state.", "The magnetic order is undecided, since the lowest states are too close to rank with confidence.", "The crystal comes out as a metal with its U, which suits insulators: a U favours moments, and an order of charges or orbitals that would open a gap can be missed."]}, "run_times": {"this_property": ["r²SCAN single point (8 atoms, 60 k-points, spin-polarised, light settings): 23 s on 4 vCPUs (AMD EPYC).", "r²SCAN single point with exchange couplings (8 atoms, 384 k-points, spin-polarised): 5.9 min on 16 vCPUs (Intel Xeon).", "UppASD, classical Heisenberg Monte Carlo temperature scan with the model's ground state and spin waves (2 spins and 445 couplings per cell, supercells of some thousands of spins): 3.5 min on 2 vCPUs (AMD EPYC).", "Together these used 1.7 vCPU-hours."]}}